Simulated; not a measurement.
{"material": "amorphous Mg₀.₆Ta₀.₄O₁.₆ on 4H-SiC", "family": "amorphous insulators on GaN and silicon carbide", "design": {"channel": "4H-SiC", "host": "Mg", "guest": "Ta", "share": 0.4, "nitrogen": 0}, "what": "one periodic stack of amorphous Mg₀.₆Ta₀.₄O₁.₆ and 4H-SiC(0001), with two interfaces", "formula": "Mg24Ta16C120H24O76Si120", "method": "Quenched from the melt with the learned potential PET-MAD, and partly relaxed in r²SCAN with the channel's inner planes held. The barriers use this stack's line-up, HSE06 edges for the channel, and dielectric-dependent PBE0 edges for the vibrating glass. The channel is two mirrored halves, whose backs are capped with hydrogen and face each other across a gap.", "check_against_measurements": {"summary": "Barriers for holes were compared with 18 photoemission values from three groups, mostly of simple oxides on GaN. A change of insulator within one group's values was 0.63 eV off, against 1.03 eV for predicting no change, but among the metal oxides alone it was hardly better than predicting no change. Barriers for electrons failed the same check (1.6 eV off, no better than no change), and oxynitrides, the interface's own dipole and the other properties are unchecked.", "properties": {"barrier for holes": {"bar": "missed, with an error in a change of 0.63 eV, where 0.5 was allowed and predicting no change gives 1.03", "least_change_taken_as_resolved": "0.65 eV"}}, "failed": {"barrier for electrons": "an error in a change of 1.63 eV, against a bar of 0.50 and 1.60 for predicting no change"}}, "known_limit": "Against 12 measured cases on GaN and SiC, ten of this method's conduction edges were within about 0.8 eV, as often high as low. MgO's was about 3 eV too low, and that of an oxide of Al and Ti 1.5 eV too high. So a change in the barrier for electrons between insulators was no better than predicting none.", "caveats": ["By our own rule, a cell is partly crystallised if its cations' strongest Bragg peak is over half a perfect crystal's. Glassy ones have 0.15 to 0.4 of it, and some lie between.", "The hybrid's gaps of these glasses can miss those of real films by about 2 eV either way. Silica's is 9.9 eV against a measured 8.9 (Afanas'ev and Stesmans, 2000), and MgO's barriers on GaN are 2.3 eV for holes and 0.1 for electrons, against a measured 1.2 and 2.8 (Supardan and colleagues, 2019)."], "why_null": "On GaN, this method put the conduction edge about 3 eV too low for MgO, and 1.5 eV too high for an oxide of Al and Ti, so it gives no barrier for electrons for insulators like those.", "quench_ps": 13.8, "partly_crystallised": false, "strongest_bragg_peak_of_the_cations": 0.231, "barriers_ev": {"electrons": null, "holes": 2.581}, "r2scan_gap_at_one_k_point_ev": 1.655, "largest_force_left_ev_angstrom": 0.211, "structure_from_learned_potential": {"lattice_angstrom": [[9.228, 5.328, 0.0], [-9.228, 5.328, 0.0], [0.0, 0.0, 45.407]], "sites_fractional": [["Si", 1.0, 0.5008, 0.6039], ["Si", 0.1679, 0.8313, 0.6042], ["Si", 0.0033, 0.0034, 0.6047], ["Si", 0.1662, 0.3316, 0.6042], ["Si", 0.3309, 0.665, 0.6037], ["Si", 0.3341, 0.1669, 0.6036], ["Si", 0.4995, 0.5001, 0.6031], ["Si", 0.6688, 0.8346, 0.603], ["Si", 0.5006, 0.0008, 0.6035], ["Si", 0.6668, 0.3352, 0.6057], ["Si", 0.8327, 0.6662, 0.6052], ["Si", 0.8375, 0.1715, 0.6036], ["C", 0.1656, 0.666, 0.5895], ["C", 0.3328, 0.9995, 0.5901], ["C", 0.1685, 0.1678, 0.5897], ["C", 0.3323, 0.4991, 0.5899], ["C", 0.4993, 0.8326, 0.59], ["C", 0.5006, 0.3333, 0.5901], ["C", 0.6674, 0.6667, 0.5898], ["C", 0.8362, 0.0028, 0.59], ["C", 0.668, 0.169, 0.5904], ["C", 0.8335, 0.5001, 0.5906], ["C", 0.0008, 0.8337, 0.5914], ["C", 0.0028, 0.3363, 0.59], ["Si", 0.1662, 0.6665, 0.5481], ["Si", 0.333, 0.9998, 0.5483], ["Si", 0.1669, 0.1669, 0.5482], ["Si", 0.3329, 0.4997, 0.5482], ["Si", 0.4997, 0.833, 0.5483], ["Si", 0.5003, 0.3332, 0.5484], ["Si", 0.6669, 0.6666, 0.5483], ["Si", 0.834, 0.0006, 0.5483], ["Si", 0.6669, 0.1674, 0.5486], ["Si", 0.8331, 0.4998, 0.5487], ["Si", 1.0, 0.8333, 0.5489], ["Si", 0.0005, 0.334, 0.5482], ["C", 0.1667, 0.5, 0.5343], ["C", 0.3333, 0.8333, 0.5343], ["C", 0.1667, 1.0, 0.5343], ["C", 0.3333, 0.3333, 0.5343], ["C", 0.5, 0.6667, 0.5343], ["C", 0.5, 0.1667, 0.5343], ["C", 0.6667, 0.5, 0.5343], ["C", 0.8333, 0.8333, 0.5343], ["C", 0.6667, 1.0, 0.5343], ["C", 0.8333, 0.3333, 0.5343], ["C", 0.0, 0.6667, 0.5343], ["C", 0.0, 0.1667, 0.5343], ["Si", 0.1667, 0.5, 0.4926], ["Si", 0.3333, 0.8333, 0.4926], ["Si", 0.1667, 1.0, 0.4926], ["Si", 0.3333, 0.3333, 0.4926], ["Si", 0.5, 0.6667, 0.4926], ["Si", 0.5, 0.1667, 0.4926], ["Si", 0.6667, 0.5, 0.4926], ["Si", 0.8333, 0.8333, 0.4926], ["Si", 0.6667, 1.0, 0.4926], ["Si", 0.8333, 0.3333, 0.4926], ["Si", 0.0, 0.6667, 0.4926], ["Si", 0.0, 0.1667, 0.4926], ["C", 0.1667, 0.6667, 0.4787], ["C", 0.3333, 0.0, 0.4787], ["C", 0.1667, 0.1667, 0.4787], ["C", 0.3333, 0.5, 0.4787], ["C", 0.5, 0.8333, 0.4787], ["C", 0.5, 0.3333, 0.4787], ["C", 0.6667, 0.6667, 0.4787], ["C", 0.8333, 0.0, 0.4787], ["C", 0.6667, 0.1667, 0.4787], ["C", 0.8333, 0.5, 0.4787], ["C", 0.0, 0.8333, 0.4787], ["C", 0.0, 0.3333, 0.4787], ["Si", 0.1667, 0.6667, 0.4372], ["Si", 0.3333, 0.0, 0.4372], ["Si", 0.1667, 0.1667, 0.4372], ["Si", 0.3333, 0.5, 0.4372], ["Si", 0.5, 0.8333, 0.4372], ["Si", 0.5, 0.3333, 0.4372], ["Si", 0.6667, 0.6667, 0.4372], ["Si", 0.8333, 0.0, 0.4372], ["Si", 0.6667, 0.1667, 0.4372], ["Si", 0.8333, 0.5, 0.4372], ["Si", 0.0, 0.8333, 0.4372], ["Si", 0.0, 0.3333, 0.4372], ["C", 1.0, 0.5, 0.4234], ["C", 0.1667, 0.8333, 0.4234], ["C", 0.0, 0.0, 0.4234], ["C", 0.1667, 0.3333, 0.4234], ["C", 0.3333, 0.6667, 0.4234], ["C", 0.3333, 0.1667, 0.4234], ["C", 0.5, 0.5, 0.4234], ["C", 0.6667, 0.8333, 0.4234], ["C", 0.5, 1.0, 0.4234], ["C", 0.6667, 0.3333, 0.4234], ["C", 0.8333, 0.6667, 0.4234], ["C", 0.8333, 0.1667, 0.4234], ["Si", 1.0, 0.5, 0.3817], ["Si", 0.1667, 0.8333, 0.3817], ["Si", 0.0, 0.0, 0.3817], ["Si", 0.1667, 0.3333, 0.3817], ["Si", 0.3333, 0.6667, 0.3817], ["Si", 0.3333, 0.1667, 0.3817], ["Si", 0.5, 0.5, 0.3817], ["Si", 0.6667, 0.8333, 0.3817], ["Si", 0.5, 1.0, 0.3817], ["Si", 0.6667, 0.3333, 0.3817], ["Si", 0.8333, 0.6667, 0.3817], ["Si", 0.8333, 0.1667, 0.3817], ["C", 0.1667, 0.6667, 0.3678], ["C", 0.3333, 0.0, 0.3678], ["C", 0.1667, 0.1667, 0.3678], ["C", 0.3333, 0.5, 0.3678], ["C", 0.5, 0.8333, 0.3678], ["C", 0.5, 0.3333, 0.3678], ["C", 0.6667, 0.6667, 0.3678], ["C", 0.8333, 0.0, 0.3678], ["C", 0.6667, 0.1667, 0.3678], ["C", 0.8333, 0.5, 0.3678], ["C", 0.0, 0.8333, 0.3678], ["C", 0.0, 0.3333, 0.3678], ["H", 0.1667, 0.6667, 0.3443], ["H", 0.3333, 0.0, 0.3443], ["H", 0.1667, 0.1667, 0.3443], ["H", 0.3333, 0.5, 0.3443], ["H", 0.5, 0.8333, 0.3443], ["H", 0.5, 0.3333, 0.3443], ["H", 0.6667, 0.6667, 0.3443], ["H", 0.8333, 0.0, 0.3443], ["H", 0.6667, 0.1667, 0.3443], ["H", 0.8333, 0.5, 0.3443], ["H", 0.0, 0.8333, 0.3443], ["H", 0.0, 0.3333, 0.3443], ["Si", 0.0002, 0.5019, 0.0008], ["Si", 0.1617, 0.8354, 0.9998], ["Si", 0.9988, 0.0027, 0.0011], ["Si", 0.1662, 0.3356, 0.001], ["Si", 0.333, 0.6704, 0.9992], ["Si", 0.3325, 0.1676, 0.0007], ["Si", 0.4979, 0.5026, 0.9988], ["Si", 0.6667, 0.8366, 0.9986], ["Si", 0.4989, 0.0008, 0.9996], ["Si", 0.6665, 0.3365, 0.0002], ["Si", 0.8311, 0.6667, 0.0014], ["Si", 0.8366, 0.1714, 0.9999], ["C", 0.1653, 0.6686, 0.0135], ["C", 0.3324, 0.0014, 0.0136], ["C", 0.1666, 0.1689, 0.0141], ["C", 0.3323, 0.5024, 0.0133], ["C", 0.4996, 0.835, 0.0137], ["C", 0.4993, 0.3355, 0.0133], ["C", 0.6647, 0.6679, 0.0131], ["C", 0.8334, 0.0039, 0.0137], ["C", 0.6676, 0.1691, 0.0128], ["C", 0.8336, 0.501, 0.0142], ["C", 0.9962, 0.8349, 0.0142], ["C", 0.0007, 0.3362, 0.0141], ["Si", 0.1667, 0.6671, 0.0553], ["Si", 0.3333, 0.0001, 0.0553], ["Si", 0.1668, 0.1671, 0.0558], ["Si", 0.3335, 0.5008, 0.0552], ["Si", 0.4999, 0.8334, 0.0551], ["Si", 0.4999, 0.3338, 0.0553], ["Si", 0.6659, 0.667, 0.0551], ["Si", 0.8329, 0.0005, 0.0554], ["Si", 0.6667, 0.1667, 0.0551], ["Si", 0.8335, 0.5001, 0.0558], ["Si", 0.9993, 0.8336, 0.0557], ["Si", 0.0001, 0.3338, 0.0558], ["C", 0.1667, 0.5, 0.0692], ["C", 0.3333, 0.8333, 0.0692], ["C", 0.1667, 1.0, 0.0692], ["C", 0.3333, 0.3333, 0.0692], ["C", 0.5, 0.6667, 0.0692], ["C", 0.5, 0.1667, 0.0692], ["C", 0.6667, 0.5, 0.0692], ["C", 0.8333, 0.8333, 0.0692], ["C", 0.6667, 1.0, 0.0692], ["C", 0.8333, 0.3333, 0.0692], ["C", 0.0, 0.6667, 0.0692], ["C", 0.0, 0.1667, 0.0692], ["Si", 0.1667, 0.5, 0.1109], ["Si", 0.3333, 0.8333, 0.1109], ["Si", 0.1667, 1.0, 0.1109], ["Si", 0.3333, 0.3333, 0.1109], ["Si", 0.5, 0.6667, 0.1109], ["Si", 0.5, 0.1667, 0.1109], ["Si", 0.6667, 0.5, 0.1109], ["Si", 0.8333, 0.8333, 0.1109], ["Si", 0.6667, 1.0, 0.1109], ["Si", 0.8333, 0.3333, 0.1109], ["Si", 0.0, 0.6667, 0.1109], ["Si", 0.0, 0.1667, 0.1109], ["C", 0.1667, 0.6667, 0.1248], ["C", 0.3333, 0.0, 0.1248], ["C", 0.1667, 0.1667, 0.1248], ["C", 0.3333, 0.5, 0.1248], ["C", 0.5, 0.8333, 0.1248], ["C", 0.5, 0.3333, 0.1248], ["C", 0.6667, 0.6667, 0.1248], ["C", 0.8333, 0.0, 0.1248], ["C", 0.6667, 0.1667, 0.1248], ["C", 0.8333, 0.5, 0.1248], ["C", 0.0, 0.8333, 0.1248], ["C", 0.0, 0.3333, 0.1248], ["Si", 0.1667, 0.6667, 0.1664], ["Si", 0.3333, 0.0, 0.1664], ["Si", 0.1667, 0.1667, 0.1664], ["Si", 0.3333, 0.5, 0.1664], ["Si", 0.5, 0.8333, 0.1664], ["Si", 0.5, 0.3333, 0.1664], ["Si", 0.6667, 0.6667, 0.1664], ["Si", 0.8333, 0.0, 0.1664], ["Si", 0.6667, 0.1667, 0.1664], ["Si", 0.8333, 0.5, 0.1664], ["Si", 0.0, 0.8333, 0.1664], ["Si", 0.0, 0.3333, 0.1664], ["C", 1.0, 0.5, 0.1801], ["C", 0.1667, 0.8333, 0.1801], ["C", 0.0, 0.0, 0.1801], ["C", 0.1667, 0.3333, 0.1801], ["C", 0.3333, 0.6667, 0.1801], ["C", 0.3333, 0.1667, 0.1801], ["C", 0.5, 0.5, 0.1801], ["C", 0.6667, 0.8333, 0.1801], ["C", 0.5, 1.0, 0.1801], ["C", 0.6667, 0.3333, 0.1801], ["C", 0.8333, 0.6667, 0.1801], ["C", 0.8333, 0.1667, 0.1801], ["Si", 1.0, 0.5, 0.2218], ["Si", 0.1667, 0.8333, 0.2218], ["Si", 0.0, 0.0, 0.2218], ["Si", 0.1667, 0.3333, 0.2218], ["Si", 0.3333, 0.6667, 0.2218], ["Si", 0.3333, 0.1667, 0.2218], ["Si", 0.5, 0.5, 0.2218], ["Si", 0.6667, 0.8333, 0.2218], ["Si", 0.5, 1.0, 0.2218], ["Si", 0.6667, 0.3333, 0.2218], ["Si", 0.8333, 0.6667, 0.2218], ["Si", 0.8333, 0.1667, 0.2218], ["C", 0.1667, 0.6667, 0.2357], ["C", 0.3333, 0.0, 0.2357], ["C", 0.1667, 0.1667, 0.2357], ["C", 0.3333, 0.5, 0.2357], ["C", 0.5, 0.8333, 0.2357], ["C", 0.5, 0.3333, 0.2357], ["C", 0.6667, 0.6667, 0.2357], ["C", 0.8333, 0.0, 0.2357], ["C", 0.6667, 0.1667, 0.2357], ["C", 0.8333, 0.5, 0.2357], ["C", 0.0, 0.8333, 0.2357], ["C", 0.0, 0.3333, 0.2357], ["H", 0.1667, 0.6667, 0.2593], ["H", 0.3333, 0.0, 0.2593], ["H", 0.1667, 0.1667, 0.2593], ["H", 0.3333, 0.5, 0.2593], ["H", 0.5, 0.8333, 0.2593], ["H", 0.5, 0.3333, 0.2593], ["H", 0.6667, 0.6667, 0.2593], ["H", 0.8333, 0.0, 0.2593], ["H", 0.6667, 0.1667, 0.2593], ["H", 0.8333, 0.5, 0.2593], ["H", 0.0, 0.8333, 0.2593], ["H", 0.0, 0.3333, 0.2593], ["O", 0.942, 0.5304, 0.799], ["Ta", 0.0085, 0.3389, 0.9346], ["Mg", 0.6778, 0.0116, 0.6547], ["Ta", 0.1671, 0.1436, 0.9362], ["Ta", 0.3179, 0.5548, 0.7621], ["O", 0.8608, 0.3563, 0.9144], ["O", 0.6713, 0.3551, 0.964], ["O", 0.0336, 0.1897, 0.6952], ["O", 0.6484, 0.9788, 0.6952], ["O", 0.1161, 0.9867, 0.9133], ["O", 0.9571, 0.6712, 0.9144], ["O", 0.813, 0.3701, 0.758], ["O", 0.2726, 0.2997, 0.8492], ["O", 0.7279, 0.8875, 0.7939], ["O", 0.1531, 0.8374, 0.9647], ["Ta", 0.7481, 0.4913, 0.7825], ["O", 0.8214, 0.6589, 0.641], ["O", 0.397, 0.7442, 0.7459], ["Mg", 0.7184, 0.3333, 0.8803], ["O", 0.0635, 0.3363, 0.8179], ["O", 0.1972, 0.017, 0.6889], ["O", 0.6338, 0.3551, 0.8112], ["O", 0.4889, 0.1303, 0.7059], ["Mg", 0.5016, 0.3481, 0.9396], ["Mg", 0.9614, 0.3632, 0.784], ["O", 0.3364, 0.1645, 0.6403], ["O", 0.9416, 0.9355, 0.753], ["O", 0.5892, 0.3575, 0.7439], ["O", 0.0113, 0.0108, 0.9645], ["Mg", 0.9806, 0.3173, 0.6685], ["Mg", 0.6591, 0.6725, 0.6595], ["O", 0.1696, 0.4761, 0.9106], ["O", 0.0481, 0.0526, 0.8086], ["Mg", 0.3463, 0.0001, 0.6619], ["O", 0.9869, 0.4842, 0.9632], ["O", 0.2673, 0.0779, 0.7563], ["Ta", 0.1578, 0.1511, 0.6712], ["O", 0.8495, 0.1841, 0.9629], ["Mg", 0.6721, 0.0116, 0.9447], ["O", 0.328, 0.8239, 0.6923], ["Ta", 0.8356, 0.5129, 0.9367], ["O", 0.6959, 0.8211, 0.8495], ["Mg", 0.9979, 0.5868, 0.735], ["O", 0.5204, 0.2369, 0.8664], ["O", 0.8355, 0.6561, 0.9648], ["Ta", 0.7832, 0.9763, 0.7586], ["Mg", 0.8217, 0.5044, 0.6672], ["O", 0.503, 0.0027, 0.6394], ["Ta", 0.1711, 0.2499, 0.8097], ["O", 0.6636, 0.3469, 0.6418], ["Mg", 0.3762, 0.5572, 0.9365], ["O", 0.6746, 0.8402, 0.6389], ["O", 0.6765, 0.9922, 0.903], ["Mg", 0.7698, 0.629, 0.8763], ["O", 0.3084, 0.6476, 0.6396], ["O", 0.5748, 0.5303, 0.8498], ["O", 0.8426, 0.506, 0.8581], ["O", 0.8071, 0.3178, 0.6978], ["Mg", 0.8828, 0.8757, 0.8263], ["O", 0.1667, 0.5017, 0.6867], ["O", 0.3297, 0.6734, 0.9633], ["O", 0.0973, 0.8307, 0.8051], ["Ta", 0.6672, 0.2275, 0.7268], ["Mg", 0.6012, 0.6698, 0.8121], ["O", 0.4873, 0.4977, 0.9629], ["Mg", 0.2672, 0.6697, 0.8857], ["O", 0.1271, 0.8001, 0.7439], ["O", 0.8431, 0.1793, 0.6396], ["O", 0.1613, 0.3234, 0.6406], ["O", 0.9228, 0.1732, 0.7635], ["Mg", 0.3916, 0.294, 0.7595], ["O", 0.4994, 0.999, 0.9636], ["Ta", 0.1621, 0.659, 0.6691], ["O", 0.1442, 0.6798, 0.855], ["Mg", 0.0755, 0.2824, 0.734], ["O", 0.2171, 0.3221, 0.7681], ["O", 0.4493, 0.6674, 0.8976], ["O", 0.4939, 0.6682, 0.6853], ["O", 0.1819, 0.8204, 0.6406], ["Ta", 0.6387, 0.5855, 0.7313], ["Mg", 0.5, 0.3426, 0.6641], ["Ta", 0.4827, 0.3376, 0.8386], ["O", 0.6587, 0.5311, 0.6921], ["O", 0.3217, 0.3114, 0.9168], ["Mg", 0.2102, 0.3394, 0.8855], ["O", 0.1158, 0.4875, 0.7524], ["Mg", 0.9319, 0.8297, 0.9368], ["O", 0.2864, 0.8335, 0.9046], ["Ta", 0.0966, 0.9173, 0.7694], ["O", 0.6772, 0.8511, 0.9635], ["O", 0.3868, 0.5936, 0.7996], ["Ta", 0.4989, 0.8096, 0.7082], ["Ta", 0.9867, 0.6565, 0.8332], ["O", 0.4953, 0.5008, 0.6394], ["O", 0.6656, 0.7851, 0.7322], ["O", 0.0245, 0.0234, 0.6404], ["Mg", 0.2911, 0.9723, 0.721], ["O", 0.0034, 0.6279, 0.6918], ["O", 0.4231, 0.4993, 0.7356], ["Ta", 0.6413, 0.817, 0.8885], ["O", 0.764, 0.767, 0.9073], ["O", 0.9607, 0.7966, 0.8581], ["Mg", 0.3165, 0.8434, 0.9447], ["O", 0.8097, 0.6658, 0.81], ["O", 0.0339, 0.1957, 0.9143], ["Mg", 0.3281, 0.4915, 0.6643], ["O", 0.3271, 0.3202, 0.6845], ["O", 0.3666, 0.2658, 0.8029], ["O", 0.654, 0.0588, 0.7472], ["O", 1.0, 0.5044, 0.6411], ["O", 0.1527, 0.3279, 0.964], ["O", 0.6008, 0.5523, 0.7758], ["Mg", 0.121, 0.8303, 0.8877], ["O", 0.3259, 0.1741, 0.9638], ["O", 0.8246, 0.6223, 0.7449], ["O", 0.6744, 0.4519, 0.9114]]}, "structure_after_r2scan": {"lattice_angstrom": [[9.228, 5.328, 0.0], [-9.228, 5.328, 0.0], [0.0, 0.0, 45.407]], "sites_fractional": [["Si", 0.0005, 0.4994, 0.6031], ["Si", 0.1687, 0.8293, 0.6041], ["Si", 0.0046, 0.0018, 0.6043], ["Si", 0.1671, 0.3296, 0.6036], ["Si", 0.3312, 0.663, 0.6031], ["Si", 0.3347, 0.1645, 0.6032], ["Si", 0.5003, 0.5, 0.6027], ["Si", 0.6688, 0.8332, 0.6028], ["Si", 0.5016, 0.9996, 0.6034], ["Si", 0.6683, 0.3342, 0.6051], ["Si", 0.8329, 0.6671, 0.6043], ["Si", 0.8372, 0.1694, 0.6035], ["C", 0.1663, 0.6646, 0.5892], ["C", 0.3335, 0.9978, 0.59], ["C", 0.1695, 0.1662, 0.5894], ["C", 0.3328, 0.4978, 0.5896], ["C", 0.4994, 0.8314, 0.5899], ["C", 0.5011, 0.3324, 0.5901], ["C", 0.6673, 0.6662, 0.5893], ["C", 0.8368, 0.0013, 0.59], ["C", 0.6685, 0.1678, 0.5902], ["C", 0.8342, 0.5, 0.5903], ["C", 0.0022, 0.8329, 0.5911], ["C", 0.0029, 0.3343, 0.5898], ["Si", 0.1663, 0.6663, 0.548], ["Si", 0.3331, 0.9994, 0.5483], ["Si", 0.1672, 0.1666, 0.5481], ["Si", 0.333, 0.4994, 0.5481], ["Si", 0.4996, 0.8328, 0.5483], ["Si", 0.5003, 0.333, 0.5483], ["Si", 0.6668, 0.6666, 0.548], ["Si", 0.8342, 0.0003, 0.5484], ["Si", 0.667, 0.1671, 0.5485], ["Si", 0.8332, 0.4998, 0.5485], ["Si", 0.0004, 0.8332, 0.5488], ["Si", 0.0005, 0.3335, 0.5482], ["C", 0.1667, 0.5, 0.5343], ["C", 0.3333, 0.8333, 0.5343], ["C", 0.1667, 1.0, 0.5343], ["C", 0.3333, 0.3333, 0.5343], ["C", 0.5, 0.6667, 0.5343], ["C", 0.5, 0.1667, 0.5343], ["C", 0.6667, 0.5, 0.5343], ["C", 0.8333, 0.8333, 0.5343], ["C", 0.6667, 1.0, 0.5343], ["C", 0.8333, 0.3333, 0.5343], ["C", 0.0, 0.6667, 0.5343], ["C", 0.0, 0.1667, 0.5343], ["Si", 0.1667, 0.5, 0.4926], ["Si", 0.3333, 0.8333, 0.4926], ["Si", 0.1667, 1.0, 0.4926], ["Si", 0.3333, 0.3333, 0.4926], ["Si", 0.5, 0.6667, 0.4926], ["Si", 0.5, 0.1667, 0.4926], ["Si", 0.6667, 0.5, 0.4926], ["Si", 0.8333, 0.8333, 0.4926], ["Si", 0.6667, 1.0, 0.4926], ["Si", 0.8333, 0.3333, 0.4926], ["Si", 0.0, 0.6667, 0.4926], ["Si", 0.0, 0.1667, 0.4926], ["C", 0.1667, 0.6667, 0.4787], ["C", 0.3333, 0.0, 0.4787], ["C", 0.1667, 0.1667, 0.4787], ["C", 0.3333, 0.5, 0.4787], ["C", 0.5, 0.8333, 0.4787], ["C", 0.5, 0.3333, 0.4787], ["C", 0.6667, 0.6667, 0.4787], ["C", 0.8333, 0.0, 0.4787], ["C", 0.6667, 0.1667, 0.4787], ["C", 0.8333, 0.5, 0.4787], ["C", 0.0, 0.8333, 0.4787], ["C", 0.0, 0.3333, 0.4787], ["Si", 0.1667, 0.6667, 0.4372], ["Si", 0.3333, 0.0, 0.4372], ["Si", 0.1667, 0.1667, 0.4372], ["Si", 0.3333, 0.5, 0.4372], ["Si", 0.5, 0.8333, 0.4372], ["Si", 0.5, 0.3333, 0.4372], ["Si", 0.6667, 0.6667, 0.4372], ["Si", 0.8333, 0.0, 0.4372], ["Si", 0.6667, 0.1667, 0.4372], ["Si", 0.8333, 0.5, 0.4372], ["Si", 0.0, 0.8333, 0.4372], ["Si", 0.0, 0.3333, 0.4372], ["C", 1.0, 0.5, 0.4234], ["C", 0.1667, 0.8333, 0.4234], ["C", 0.0, 0.0, 0.4234], ["C", 0.1667, 0.3333, 0.4234], ["C", 0.3333, 0.6667, 0.4234], ["C", 0.3333, 0.1667, 0.4234], ["C", 0.5, 0.5, 0.4234], ["C", 0.6667, 0.8333, 0.4234], ["C", 0.5, 1.0, 0.4234], ["C", 0.6667, 0.3333, 0.4234], ["C", 0.8333, 0.6667, 0.4234], ["C", 0.8333, 0.1667, 0.4234], ["Si", 1.0, 0.5, 0.3817], ["Si", 0.1667, 0.8333, 0.3817], ["Si", 0.0, 0.0, 0.3817], ["Si", 0.1667, 0.3333, 0.3817], ["Si", 0.3333, 0.6667, 0.3817], ["Si", 0.3333, 0.1667, 0.3817], ["Si", 0.5, 0.5, 0.3817], ["Si", 0.6667, 0.8333, 0.3817], ["Si", 0.5, 1.0, 0.3817], ["Si", 0.6667, 0.3333, 0.3817], ["Si", 0.8333, 0.6667, 0.3817], ["Si", 0.8333, 0.1667, 0.3817], ["C", 0.1667, 0.6667, 0.3678], ["C", 0.3333, 0.0, 0.3678], ["C", 0.1667, 0.1667, 0.3678], ["C", 0.3333, 0.5, 0.3678], ["C", 0.5, 0.8333, 0.3678], ["C", 0.5, 0.3333, 0.3678], ["C", 0.6667, 0.6667, 0.3678], ["C", 0.8333, 0.0, 0.3678], ["C", 0.6667, 0.1667, 0.3678], ["C", 0.8333, 0.5, 0.3678], ["C", 0.0, 0.8333, 0.3678], ["C", 0.0, 0.3333, 0.3678], ["H", 0.1667, 0.6667, 0.3443], ["H", 0.3333, 0.0, 0.3443], ["H", 0.1667, 0.1667, 0.3443], ["H", 0.3333, 0.5, 0.3443], ["H", 0.5, 0.8333, 0.3443], ["H", 0.5, 0.3333, 0.3443], ["H", 0.6667, 0.6667, 0.3443], ["H", 0.8333, 0.0, 0.3443], ["H", 0.6667, 0.1667, 0.3443], ["H", 0.8333, 0.5, 0.3443], ["H", 0.0, 0.8333, 0.3443], ["H", 0.0, 0.3333, 0.3443], ["Si", 0.9998, 0.4996, 0.0008], ["Si", 0.161, 0.8336, 0.9995], ["Si", 0.9988, 0.0011, 0.0011], ["Si", 0.1662, 0.3342, 0.0011], ["Si", 0.3325, 0.6687, 0.9992], ["Si", 0.3326, 0.1665, 0.0006], ["Si", 0.498, 0.5007, 0.9989], ["Si", 0.6654, 0.8344, 0.9983], ["Si", 0.4984, 0.9993, 0.9994], ["Si", 0.666, 0.3345, 0.0001], ["Si", 0.8307, 0.6639, 0.0013], ["Si", 0.8362, 0.1691, 0.0001], ["C", 0.1648, 0.6674, 0.0133], ["C", 0.3316, 0.9998, 0.0134], ["C", 0.1666, 0.1677, 0.0141], ["C", 0.3324, 0.5012, 0.0133], ["C", 0.499, 0.8335, 0.0137], ["C", 0.4992, 0.3339, 0.0134], ["C", 0.6649, 0.6666, 0.013], ["C", 0.8329, 0.0014, 0.0135], ["C", 0.6671, 0.1674, 0.0128], ["C", 0.8332, 0.4988, 0.0143], ["C", 0.996, 0.8331, 0.0141], ["C", 0.0005, 0.3345, 0.0142], ["Si", 0.1665, 0.6668, 0.0552], ["Si", 0.3332, 0.9997, 0.0552], ["Si", 0.1668, 0.1669, 0.0557], ["Si", 0.3334, 0.5005, 0.0552], ["Si", 0.4997, 0.8331, 0.055], ["Si", 0.4999, 0.3334, 0.0553], ["Si", 0.666, 0.6668, 0.055], ["Si", 0.8328, 0.9999, 0.0553], ["Si", 0.6666, 0.1664, 0.055], ["Si", 0.8334, 0.4996, 0.0558], ["Si", 0.9991, 0.8332, 0.0556], ["Si", 0.0, 0.3335, 0.0558], ["C", 0.1667, 0.5, 0.0692], ["C", 0.3333, 0.8333, 0.0692], ["C", 0.1667, 1.0, 0.0692], ["C", 0.3333, 0.3333, 0.0692], ["C", 0.5, 0.6667, 0.0692], ["C", 0.5, 0.1667, 0.0692], ["C", 0.6667, 0.5, 0.0692], ["C", 0.8333, 0.8333, 0.0692], ["C", 0.6667, 1.0, 0.0692], ["C", 0.8333, 0.3333, 0.0692], ["C", 0.0, 0.6667, 0.0692], ["C", 0.0, 0.1667, 0.0692], ["Si", 0.1667, 0.5, 0.1109], ["Si", 0.3333, 0.8333, 0.1109], ["Si", 0.1667, 1.0, 0.1109], ["Si", 0.3333, 0.3333, 0.1109], ["Si", 0.5, 0.6667, 0.1109], ["Si", 0.5, 0.1667, 0.1109], ["Si", 0.6667, 0.5, 0.1109], ["Si", 0.8333, 0.8333, 0.1109], ["Si", 0.6667, 1.0, 0.1109], ["Si", 0.8333, 0.3333, 0.1109], ["Si", 0.0, 0.6667, 0.1109], ["Si", 0.0, 0.1667, 0.1109], ["C", 0.1667, 0.6667, 0.1248], ["C", 0.3333, 0.0, 0.1248], ["C", 0.1667, 0.1667, 0.1248], ["C", 0.3333, 0.5, 0.1248], ["C", 0.5, 0.8333, 0.1248], ["C", 0.5, 0.3333, 0.1248], ["C", 0.6667, 0.6667, 0.1248], ["C", 0.8333, 0.0, 0.1248], ["C", 0.6667, 0.1667, 0.1248], ["C", 0.8333, 0.5, 0.1248], ["C", 0.0, 0.8333, 0.1248], ["C", 0.0, 0.3333, 0.1248], ["Si", 0.1667, 0.6667, 0.1664], ["Si", 0.3333, 0.0, 0.1664], ["Si", 0.1667, 0.1667, 0.1664], ["Si", 0.3333, 0.5, 0.1664], ["Si", 0.5, 0.8333, 0.1664], ["Si", 0.5, 0.3333, 0.1664], ["Si", 0.6667, 0.6667, 0.1664], ["Si", 0.8333, 0.0, 0.1664], ["Si", 0.6667, 0.1667, 0.1664], ["Si", 0.8333, 0.5, 0.1664], ["Si", 0.0, 0.8333, 0.1664], ["Si", 0.0, 0.3333, 0.1664], ["C", 1.0, 0.5, 0.1801], ["C", 0.1667, 0.8333, 0.1801], ["C", 0.0, 0.0, 0.1801], ["C", 0.1667, 0.3333, 0.1801], ["C", 0.3333, 0.6667, 0.1801], ["C", 0.3333, 0.1667, 0.1801], ["C", 0.5, 0.5, 0.1801], ["C", 0.6667, 0.8333, 0.1801], ["C", 0.5, 1.0, 0.1801], ["C", 0.6667, 0.3333, 0.1801], ["C", 0.8333, 0.6667, 0.1801], ["C", 0.8333, 0.1667, 0.1801], ["Si", 1.0, 0.5, 0.2218], ["Si", 0.1667, 0.8333, 0.2218], ["Si", 0.0, 0.0, 0.2218], ["Si", 0.1667, 0.3333, 0.2218], ["Si", 0.3333, 0.6667, 0.2218], ["Si", 0.3333, 0.1667, 0.2218], ["Si", 0.5, 0.5, 0.2218], ["Si", 0.6667, 0.8333, 0.2218], ["Si", 0.5, 1.0, 0.2218], ["Si", 0.6667, 0.3333, 0.2218], ["Si", 0.8333, 0.6667, 0.2218], ["Si", 0.8333, 0.1667, 0.2218], ["C", 0.1667, 0.6667, 0.2357], ["C", 0.3333, 0.0, 0.2357], ["C", 0.1667, 0.1667, 0.2357], ["C", 0.3333, 0.5, 0.2357], ["C", 0.5, 0.8333, 0.2357], ["C", 0.5, 0.3333, 0.2357], ["C", 0.6667, 0.6667, 0.2357], ["C", 0.8333, 0.0, 0.2357], ["C", 0.6667, 0.1667, 0.2357], ["C", 0.8333, 0.5, 0.2357], ["C", 0.0, 0.8333, 0.2357], ["C", 0.0, 0.3333, 0.2357], ["H", 0.1667, 0.6667, 0.2593], ["H", 0.3333, 0.0, 0.2593], ["H", 0.1667, 0.1667, 0.2593], ["H", 0.3333, 0.5, 0.2593], ["H", 0.5, 0.8333, 0.2593], ["H", 0.5, 0.3333, 0.2593], ["H", 0.6667, 0.6667, 0.2593], ["H", 0.8333, 0.0, 0.2593], ["H", 0.6667, 0.1667, 0.2593], ["H", 0.8333, 0.5, 0.2593], ["H", 0.0, 0.8333, 0.2593], ["H", 0.0, 0.3333, 0.2593], ["O", 0.9389, 0.4987, 0.8011], ["Ta", 0.0072, 0.3334, 0.9349], ["Mg", 0.6778, 0.0074, 0.6554], ["Ta", 0.1692, 0.1416, 0.9361], ["Ta", 0.2955, 0.5184, 0.7612], ["O", 0.8569, 0.3469, 0.915], ["O", 0.6699, 0.3512, 0.9638], ["O", 0.0352, 0.177, 0.6939], ["O", 0.6566, 0.96, 0.6953], ["O", 0.1277, 0.9865, 0.9132], ["O", 0.9705, 0.6634, 0.9153], ["O", 0.7523, 0.2976, 0.7669], ["O", 0.2555, 0.27, 0.8493], ["O", 0.7151, 0.848, 0.7975], ["O", 0.1507, 0.8349, 0.9642], ["Ta", 0.7462, 0.4685, 0.7876], ["O", 0.8206, 0.6635, 0.64], ["O", 0.3707, 0.703, 0.745], ["Mg", 0.7127, 0.3228, 0.8809], ["O", 0.0403, 0.2905, 0.8176], ["O", 0.2001, 0.0082, 0.6893], ["O", 0.6234, 0.3301, 0.8153], ["O", 0.4825, 0.0859, 0.7082], ["Mg", 0.5027, 0.347, 0.9395], ["Mg", 0.935, 0.3191, 0.7849], ["O", 0.3379, 0.1596, 0.64], ["O", 0.9275, 0.8917, 0.7555], ["O", 0.5625, 0.3249, 0.7368], ["O", 0.0143, 0.0088, 0.9644], ["Mg", 0.9933, 0.3099, 0.6662], ["Mg", 0.6591, 0.674, 0.6602], ["O", 0.1697, 0.4696, 0.911], ["O", 0.0481, 0.0176, 0.8078], ["Mg", 0.3512, 0.9939, 0.6627], ["O", 0.9869, 0.479, 0.9633], ["O", 0.2602, 0.0491, 0.7571], ["Ta", 0.1636, 0.1427, 0.6708], ["O", 0.8502, 0.1801, 0.9631], ["Mg", 0.6721, 0.0121, 0.9451], ["O", 0.3265, 0.8078, 0.6927], ["Ta", 0.8356, 0.508, 0.9365], ["O", 0.707, 0.7959, 0.8551], ["Mg", 0.9986, 0.568, 0.7324], ["O", 0.5093, 0.2221, 0.8695], ["O", 0.8376, 0.6508, 0.9649], ["Ta", 0.7646, 0.926, 0.7608], ["Mg", 0.8291, 0.5154, 0.6635], ["O", 0.5058, 0.0017, 0.6393], ["Ta", 0.1594, 0.218, 0.8089], ["O", 0.6683, 0.3468, 0.6413], ["Mg", 0.3694, 0.5452, 0.9379], ["O", 0.6726, 0.8371, 0.6385], ["O", 0.6885, 0.9894, 0.9036], ["Mg", 0.7728, 0.625, 0.875], ["O", 0.3076, 0.6419, 0.6391], ["O", 0.5601, 0.5087, 0.849], ["O", 0.8431, 0.4941, 0.8594], ["O", 0.8081, 0.2782, 0.7065], ["Mg", 0.8769, 0.8502, 0.8276], ["O", 0.1647, 0.4919, 0.6858], ["O", 0.3269, 0.6694, 0.9633], ["O", 0.1075, 0.7984, 0.8052], ["Ta", 0.6531, 0.1811, 0.7308], ["Mg", 0.5815, 0.6361, 0.8121], ["O", 0.4876, 0.4938, 0.9631], ["Mg", 0.279, 0.665, 0.8875], ["O", 0.1181, 0.774, 0.7436], ["O", 0.8418, 0.1758, 0.6395], ["O", 0.1639, 0.3191, 0.6401], ["O", 0.8933, 0.1289, 0.7626], ["Mg", 0.3742, 0.2637, 0.7581], ["O", 0.4981, 0.9977, 0.9634], ["Ta", 0.1662, 0.6534, 0.6687], ["O", 0.1522, 0.6512, 0.8553], ["Mg", 0.0397, 0.2478, 0.7335], ["O", 0.1919, 0.2828, 0.7669], ["O", 0.4597, 0.6614, 0.9007], ["O", 0.4898, 0.6594, 0.6861], ["O", 0.1844, 0.8164, 0.6405], ["Ta", 0.6278, 0.5331, 0.7318], ["Mg", 0.5043, 0.3443, 0.6621], ["Ta", 0.4675, 0.3143, 0.8402], ["O", 0.6636, 0.5263, 0.691], ["O", 0.3211, 0.3095, 0.9164], ["Mg", 0.2032, 0.3285, 0.885], ["O", 0.087, 0.4472, 0.7518], ["Mg", 0.9622, 0.825, 0.9395], ["O", 0.2953, 0.8315, 0.9041], ["Ta", 0.0926, 0.8883, 0.7709], ["O", 0.671, 0.8478, 0.9631], ["O", 0.3673, 0.5543, 0.7984], ["Ta", 0.5036, 0.7989, 0.7108], ["Ta", 0.9967, 0.6359, 0.8345], ["O", 0.4974, 0.5015, 0.6389], ["O", 0.6513, 0.7484, 0.7344], ["O", 0.0282, 0.0196, 0.64], ["Mg", 0.2798, 0.943, 0.7212], ["O", 0.0009, 0.6174, 0.6903], ["O", 0.4158, 0.4679, 0.7382], ["Ta", 0.6556, 0.8087, 0.8936], ["O", 0.7855, 0.765, 0.9109], ["O", 0.9747, 0.7833, 0.8581], ["Mg", 0.3172, 0.84, 0.9447], ["O", 0.8159, 0.6453, 0.8122], ["O", 0.0316, 0.1888, 0.9145], ["Mg", 0.3296, 0.4862, 0.6641], ["O", 0.3316, 0.3145, 0.6836], ["O", 0.3614, 0.2528, 0.8025], ["O", 0.62, 0.9886, 0.7481], ["O", 0.0002, 0.5012, 0.6402], ["O", 0.1542, 0.3268, 0.9639], ["O", 0.6038, 0.5254, 0.7779], ["Mg", 0.1289, 0.8269, 0.8882], ["O", 0.3278, 0.1734, 0.9637], ["O", 0.8144, 0.5649, 0.7462], ["O", 0.6765, 0.4527, 0.911]]}, "definitions": "The barrier for holes is the channel's valence edge less the insulator's, and that for electrons is the insulator's conduction edge less the channel's. By our own rule, the glass's valence edge passes over one filled level for every 20 anions, which in oxides usually puts it 0.2 to 0.7 eV under the highest, and with nitrogen can put it further. Its conduction edge passes over up to as many empty levels that are spread over fewer than ten atoms.", "run_times": ["r²SCAN and HSE06 on the channel's crystal (8 atoms): 8 s on 16 vCPUs (Intel Xeon).", "melt, quench and vibrations of the glass with PET-MAD, 6 runs (117 atoms): 2,294 to 2,632 s each on 4 vCPUs (AMD EPYC).", "r²SCAN relaxation of the glass in the DFT code, 6 runs (117 atoms): 145 to 915 s each on 16 vCPUs (AMD EPYC, Intel Xeon).", "levels of the glass in the DFT code, once with HSE06 and twice with dielectric-dependent PBE0, 6 runs (117 atoms): 263 to 670 s each on 16 vCPUs (AMD EPYC, Intel Xeon).", "melt and quench of the insulator on the channel with PET-MAD, 10 runs (284 atoms): 1,357 to 2,039 s each on 16 vCPUs (AMD EPYC).", "r²SCAN relaxation of the stack in the DFT code, 10 runs (380 atoms): 236 to 655 s each on 16 vCPUs (Intel Xeon)."]}